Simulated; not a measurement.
{"formula": "V6O7F5", "space_group": "P1", "property": "effective masses", "method": {"name": "r²SCAN+U without spin–orbit coupling or phonons, as the bare bands' conductivity masses, averaged over each edge's carriers at 300 K", "program": "The DFT code and BoltzTraP2 26.3.1", "known_error": "Our tests don't cover masses that fail their checks, or that are from a gap under 0.1 eV."}, "notes": ["Carrier masses, by BoltzTraP2 on the DFT code's bands in r²SCAN+U without spin–orbit coupling, whose gap is 0.06 eV. They are averaged over the carriers in all of a band edge's valleys at 300 K, with one relaxation time. Below, k is in the reciprocal axes of the conventional cell. The figures in these notes are only a guide, and aren't given as values.", "These masses can depend strongly on the U, and with the same U two codes differed by a quarter in one of our tests. Real carriers in such a crystal may hop as small polarons, which are left out.", "The remaining notes are on the crystal's structure and ground state.", "In our tests on oxides, the gap in r²SCAN with a U missed measured ones by 0.5 eV on average, and was about as often too wide as too narrow.", "r²SCAN+U can choose the wrong magnetic order, or give one to a crystal that really has none."], "caution": "Some of these results are doubtful; see the notes after them.", "values": {"electron_mass_mₑ": null, "hole_mass_mₑ": null}, "structure": {"cell": {"a": 4.582, "b": 5.511, "c": 7.658, "alpha": 86.21, "beta": 89.74, "gamma": 89.89}, "sites": [["V", "1a", 0, 0, 0], ["V", "1a", 0.0015, 0.3113, 0.6355], ["V", "1a", 0.0153, 0.6463, 0.3348], ["V", "1a", 0.5121, 0.1497, 0.3182], ["V", "1a", 0.5413, 0.4665, 0.9768], ["V", "1a", 0.5705, 0.8226, 0.6617], ["O", "1a", 0.2262, 0.3584, 0.4113], ["O", "1a", 0.3236, 0.1808, 0.0767], ["O", "1a", 0.7217, 0.1139, 0.5456], ["O", "1a", 0.7361, 0.7808, 0.8938], ["O", "1a", 0.8171, 0.6191, 0.5505], ["O", "1a", 0.8323, 0.9431, 0.2186], ["O", "1a", 0.8343, 0.2766, 0.8796], ["F", "1a", 0.2236, 0.0108, 0.7511], ["F", "1a", 0.2327, 0.682, 0.0945], ["F", "1a", 0.3205, 0.8529, 0.4347], ["F", "1a", 0.3249, 0.5174, 0.749], ["F", "1a", 0.7284, 0.443, 0.2138]], "relaxed_in": "r²SCAN+U (U = 1 eV on V)", "starting_structure": "a calculated one from the Materials Project"}, "ground_state": {"method": "r²SCAN+U", "program": "dft", "energy_above_hull_meV_per_atom": 30, "magnetic_order": "ferromagnetic"}, "notes_on_the_results": {"notes": ["Electrons, whose edge lies at a point near k = (−0.04, 0.01, 0.15): 0.94 mₑ at 13° from [110], 2.12 at 24° from [1−10] and 17.7 at 7° from c, with a harmonic mean of 1.88. Their density-of-states mass, that of one band with both spins which would hold as many carriers as all their valleys do, is 1.90 mₑ. At the edge's own wavevector, the next band of its spin lies 0.41 eV higher. Among the states within 0.1 eV of the edge, that vertical distance falls to about 0.31 eV. The other spin's edge lies about 1.63 eV higher.", "Holes, whose edge lies at a point near k = (−0.02, 0.28, 0.03): 1.47 mₑ at 29° from [101], 3.37 at 3° from [10−1] and 19.4 at 3° from the normal to the ac plane, with a harmonic mean of 2.92. Their density-of-states mass, that of one band with both spins which would hold as many carriers as all their valleys do, is 3.27 mₑ. At the edge's own wavevector, the next band of its spin lies 0.46 eV lower. Among the states within 0.1 eV of the edge, that vertical distance falls to about 0.23 eV. The other spin's edge lies about 2.31 eV lower.", "With a gap under 0.1 eV the masses are unsure, since a slight error in the levels could close it, or change a light mass greatly."]}, "run_times": {"this_property": ["r²SCAN+U single point with band energies, 6 runs (18 atoms, 480 k-points, spin-polarised): from 83 s (bands at 261 k-points) to 2.3 min (bands at 146 k-points) on 16 vCPUs, summing to 9.8 min.", "BoltzTraP2, band interpolation and Boltzmann transport (18 atoms, 5 bands, 673 irreducible k-points): 8 s on 4 vCPUs (AMD EPYC).", "Together these used 2.6 vCPU-hours."]}}